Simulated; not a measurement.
{"fragment": "CH3NC(CH3)(O)NCH3", "formula": "C4H9N2O", "face": "Rh(111)", "about": "Part of a network of reactions for the thermal atomic layer deposition of Rh on itself. The slab was cut from the crystal at rev-vdW-DF2's lattice (a = 3.811 Å), and is 6.6 Å thick, with its lowest 50% of atoms held. In rev-vdW-DF2's tests of this slab with Cl, CO and an adatom, a finer k-mesh than the energies' moved an energy of adsorption by up to 0.01 eV (0.6%), a wider cell (where the site was the same) by 0.04 eV (2.1%), and more held layers by 0.06 eV (3.0%), where the percentages are of those energies' mean size. The clean slab has no moment in rev-vdW-DF2, but r²SCAN+rVV10 has a magnetic state that is 3 meV an atom lower, which isn't used.", "method": "Plane-wave PAW DFT. rev-vdW-DF2 made the structures and vibrations, from starts that learned potentials proposed, and r²SCAN+rVV10, optB88-vdW and RPBE are single points on those structures. optB88-vdW is close kin to rev-vdW-DF2, so their agreement shows little, and RPBE has no dispersion, so it binds large fragments too weakly. A star marks what is adsorbed. Each fragment is alone in its cell on a clean face, where a film that grows is crowded and rough. Energies are electronic, with no zero-point energy unless they say so. The slab is Rh64, with its lowest 32 atoms held, in a cell of 1.01 nm² by 25 Å, with a dipole correction. Its k-mesh is 2×2 shifted for structures and 3×3 shifted for energies, which are extrapolated from a Gaussian smearing of 0.2 eV. Each energy had a search for lower electronic states. rev-vdW-DF2's also tested for a magnet, and the other methods have spin only where it found one. Free molecules and solids were relaxed in rev-vdW-DF2 too, in cells and meshes of their own, and each method has one cutoff for them and the slab. Atoms count as bonded within 1.22 times the sum of their covalent radii plus 0.1 Å, and hollows of different stacking aren't told apart. Wavenumbers are with the slab held still, so by the reduced mass the stretch of a bond to one of its atoms is too low, by up to about half where that atom is much the lighter.", "search": "The learned potential PET-MAD relaxed 112 starts, which were made by docking it at random sites. It then tried 96 changes to the lowest. Another learned potential relaxed 144 more starts. DFT relaxed 2 of the proposed structures.", "known_errors": ["Against 9 binding energies of H, O and small molecules on Ru, Rh and Ir, derived from measurements, the mean absolute error was 0.33 eV (29% of the mean size) in rev-vdW-DF2, 0.49 (43%) in r²SCAN+rVV10, 0.33 (29%) in optB88-vdW and 0.29 (25%) in RPBE. In rev-vdW-DF2, all of them were too strong. RPBE's error is mostly that of NH₃ and two alkanes, which it binds too weakly or not at all. In rev-vdW-DF2, 7 differences between them of over 0.2 eV (0.61 on average) were 25% off, and 100% had the right sign. So rev-vdW-DF2 missed our pass mark (0.2 eV and 25%, with differences under 50% off and 85% right in sign). Trends between faces are barely tested. No measured case had a halogen, a precursor or a large ligand, or was on Mo or a compound.", "A random 75 early fragments were searched again, about three times as hard and from another seed. In rev-vdW-DF2 that found a state over 0.1 eV lower (3% of a mean formation energy) in 6 of them, by at most 0.8 eV. The larger ones among them had had about 50 to 65 starts on PET-MAD, where later ones have 112."], "first_starts_that_became_something_else_on_PET-MAD": {"CH3NC(CH3)(O)NCH2* + H*": 15, "cyclo[C(CH3)(O)N(CH3)N(CH3)]*": 12, "Me-amd* + O*": 10, "CH3NC(CH3)O* + CH3N*": 10, "others": 8}, "formation_energy_eV": {"reaction": "4 CH4(g) + 2 NH3(g) + H2O(g) → CH3NC(CH3)(O)NCH3* + 7.5 H2(g)", "rev-vdW-DF2": 4.16, "r²SCAN+rVV10": 4.44, "optB88-vdW": 4.06, "RPBE": 7.07, "range": "3.01 eV, 61% of their mean size (0.38 eV without RPBE)", "signs": "agree"}, "in_rev-vdW-DF2": {"bonded": "N to 2 Rh (×2); O to 1 Rh", "bonds_to_the_slab_Å": {"N5–Rh(s)": [2.07, 2.1], "O11–Rh(s)": [1.99], "N12–Rh(s)": [2.07, 2.12]}, "own_bonds_Å": {"C1–N5": 1.47, "N5–C6": 1.56, "C6–C7": 1.53, "C6–O11": 1.34, "C6–N12": 1.55, "N12–C13": 1.47}, "bader_charge_e": -0.8, "bader_charges_e": {"C1": 0.3, "N5": -0.83, "C6": 1.07, "C7": 0.02, "O11": -1.01, "N12": -0.84, "C13": 0.3}, "work_function_eV": {"clean": 5.43, "with_it": 4.24}, "d_band_centre_of_the_bonded_atoms_when_clean_eV": -1.77, "largest_move_of_a_slab_atom_Å": 0.26, "wavenumbers_cm-1": "114 127 135 182 206 246 257 264 291 317 341 371 372 417 500 557 564 605 640 662 922 1005 1036 1044 1055 1059 1067 1095 1096 1216 1344 1366 1382 1383 1386 1405 1417 1441 1441 2826 2831 2927 2930 2969 2972 2976 3040 3056", "poses_and_their_eV_above_it_on_the_structures_mesh": [["N to 2 Rh (×2); O to 1 Rh", 0.0], ["N to 2 Rh; O to 2 Rh; N to 1 Rh", 0.45]], "structure_Å": "C1 0.00 0.00 2.70; H2 0.35 -0.90 2.16; H3 -0.96 -0.25 3.18; H4 0.75 0.23 3.48; N5 -0.12 1.13 1.77; C6 -0.73 2.42 2.40; C7 -0.70 2.46 3.93; H8 0.36 2.51 4.24; H9 -1.18 3.39 4.25; H10 -1.18 1.61 4.42; O11 -0.11 3.52 1.95; N12 -2.15 2.30 1.78; C13 -3.18 1.83 2.71; H14 -4.14 1.71 2.18; H15 -2.92 0.87 3.18; H16 -3.35 2.59 3.50; Rh(s) -1.52 1.07 0.25; Rh(s) 1.20 1.16 0.13; Rh(s) -0.09 3.55 -0.04; Rh(s) -2.81 3.44 0.13"}, "run_times": ["a search for a fragment's poses with the learned potential PET-MAD (80 atoms): 590 s on 16 vCPUs (AMD EPYC).", "relaxations with a learned potential, and not DFT (80 atoms): 14 s on one shared H100.", "rev-vdW-DF2 relaxation of a slab, 3 runs (64 to 80 atoms): 27 to 158 s each on 16 vCPUs (AMD EPYC).", "rev-vdW-DF2 single point on a slab, with a search for lower electronic states, 3 runs (64 to 80 atoms): 18 to 810 s each on 16 vCPUs (AMD EPYC, Intel Xeon).", "r²SCAN+rVV10 single point on a slab, with a search for lower electronic states, 2 runs (64 to 80 atoms): 101 to 181 s each on 16 vCPUs (AMD EPYC).", "optB88-vdW single point on a slab, with a search for lower electronic states, 2 runs (64 to 80 atoms): 40 to 170 s each on 16 vCPUs (AMD EPYC, Intel Xeon).", "RPBE single point on a slab, with a search for lower electronic states, 2 runs (64 to 80 atoms): 29 to 96 s each on 16 vCPUs (AMD EPYC, Intel Xeon).", "rev-vdW-DF2 force constants of an adsorbate by finite differences in the DFT code, 3 runs (80 atoms): 477 to 1,370 s each on 16 vCPUs (AMD EPYC, Intel Xeon)."]}